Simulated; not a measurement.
{"formula": "Ti4CuZnC2", "space_group": "P-6m2", "property": "Bader charges", "method": {"name": "r²SCAN, with Bader's analysis of the density", "program": "our DFT code", "known_error": "In our tests on over 100 crystals, our DFT code's and VASP's mean charges of an element differed by 0.01 e in the median, and by about 0.3 e at most, in perchlorates, where our DFT code's match a calculation with all the electrons."}, "notes": ["A Bader charge is not an oxidation state: in a salt it's usually smaller, and in an alloy it also counts how the atoms share the space.", "Our own script averages the atoms' charges, and gives any maximum of the density on a bond between two like atoms of a non-metal or metalloid to those atoms.", "Electrons between the atoms, as in an electride, count as an atom's unless the density has a maximum there."], "caution": "The crystal's structure or ground state is in some doubt; see the notes after the results.", "values": {"mean_charges_e": {"Ti": 1.49, "Cu": -0.98, "Zn": -0.9, "C": -2.04}, "mean_basin_volumes_Å3": {"Ti": 9.9, "Cu": 19.7, "Zn": 21.4, "C": 12.8}}, "structure": {"cell": {"a": 3.028, "c": 13.384}, "sites": [["Ti", "2g", 0, 0, 0.3314], ["Ti", "2h", "1/3", "2/3", 0.1561], ["Cu", "1a", 0, 0, 0], ["Zn", "1d", "1/3", "2/3", 0.5], ["C", "2i", "2/3", "1/3", 0.2453]], "relaxed_in": "r²SCAN", "starting_structure": "a calculated one from the Open Quantum Materials Database"}, "ground_state": {"method": "r²SCAN", "program": "our DFT code", "energy_above_hull_meV_per_atom": 106, "magnetic_order": "ferromagnetic", "kind_of_order_is_decided_in_this_method": false}, "notes_on_the_results": {"notes": ["The remaining notes are on the crystal's structure and ground state.", "The magnetic order is undecided, since the lowest states are too close to rank with confidence. DFT often gives a metal weak moments that the real one lacks, so this one's may not be real."]}, "run_times": {"this_property": ["Our DFT code, r²SCAN single point with Bader charges (8 atoms, 1,024 k-points, spin-polarised): 55 s on 4 vCPUs (AMD EPYC)."]}}